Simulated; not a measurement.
{"formula": "Ba3Pt2Zn2As4", "space_group": "P-3m1", "property": "electric field gradients and quadrupole couplings", "method": {"name": "r²SCAN+rVV10", "program": "dft", "known_error": "In our tests on 74 crystals, 83 quadrupole couplings of various elements lay typically 10% from the measured ones, and within 25% four times in five, though small ones can be far off."}, "notes": ["The gradients are for atoms at rest. Vzz is the tensor's principal value of largest size. A coupling is the size of eQVzz/h, for the isotope's tabulated quadrupole moment Q (Stone, IAEA, INDC(NDS)-0833, 2021). A site's number counts its element's sites in the structure's order.", "Spin–orbit coupling is left out, which can move the gradients at and beside Pt. In our tests it moved some heavy elements' by next to nothing, and Bi's in Bi₂Se₃ by over half."], "caution": "Some of these results are doubtful; see the notes after them.", "values": {"sites": {"Ba1": {"Vzz_1e21_V_per_m2": -9.64, "asymmetry": 0.0, "isotope": "137Ba", "quadrupole_coupling_size_MHz": 55.0, "highest_NQR_line_MHz": 27.5}, "Ba2": {"Vzz_1e21_V_per_m2": -7.18, "asymmetry": 0.0, "isotope": "137Ba", "quadrupole_coupling_size_MHz": 41.0, "highest_NQR_line_MHz": 20.5}, "Pt": {"Vzz_1e21_V_per_m2": null}, "Zn": {"Vzz_1e21_V_per_m2": -0.05, "asymmetry": 0.0, "isotope": "67Zn", "quadrupole_coupling_size_MHz": 0.138, "highest_NQR_line_MHz": 0.041}, "As1": {"Vzz_1e21_V_per_m2": -4.31, "asymmetry": 0.0, "Vzz_axis": "along c (towards a neighbouring Zn)", "isotope": "75As", "quadrupole_coupling_size_MHz": 32.4, "highest_NQR_line_MHz": 16.2}, "As2": {"Vzz_1e21_V_per_m2": -13.3, "asymmetry": 0.0, "Vzz_axis": "along c", "isotope": "75As", "quadrupole_coupling_size_MHz": 100, "highest_NQR_line_MHz": 50.0}}}, "structure": {"cell": {"a": 4.292, "c": 17.128}, "sites": [["Ba", "1a", 0, 0, 0], ["Ba", "2c", 0, 0, 0.28], ["Pt", "2d", "1/3", "2/3", 0.1397], ["Zn", "2d", "1/3", "2/3", 0.555], ["As", "2d", "1/3", "2/3", 0.405], ["As", "2d", "1/3", "2/3", 0.8593]], "relaxed_in": "r²SCAN+rVV10", "starting_structure": "a calculated one, made by putting other elements into a structure from the Materials Project or the Crystallography Open Database and relaxing it with the learned potential PET-OMat"}, "ground_state": {"method": "r²SCAN+rVV10", "program": "dft", "energy_above_hull_meV_per_atom": 39, "magnetic_order": "none"}, "notes_on_the_results": {"notes": ["In 10²¹ V/m², Vzz comes out as +21.9 (asymmetry 0.00) at Pt. That isn't given as a value, since it's what is left of large parts that cancel, on which our codes have disagreed.", "By Löwdin's projections, As1's p orbital along the axis of Vzz holds 1.51 electrons, and the two across it 1.46 each on average; As2's p orbital along the axis of Vzz holds 1.39 electrons, and the two across it 1.17 each on average. These counts move charge from anions to cations, so they compare only between sites with like neighbours, and to about 0.03 electron. In our tests such counts followed large changes of a gradient, but not always those of about 10%.", "At Ba1, Ba2 and Zn, a coarser mesh of k-points may change the gradient by up to a quarter, or by 0.04 × 10²¹ V/m² where it is small."]}, "run_times": {"this_property": ["r²SCAN+rVV10 single point with electric field gradients, 2 runs (11 atoms): 12 s (441 k-points) and 36 s (900 k-points) on 16 vCPUs (Intel Xeon).", "r²SCAN+rVV10 single point (11 atoms, 441 k-points): 10 s on 16 vCPUs (AMD EPYC).", "Together these used 15 vCPU-minutes."]}}